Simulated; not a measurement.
{"formula": "Pd2Pt3Sn2", "space_group": "C2/m", "property": "Mössbauer parameters", "of": {"nucleus": "119Sn"}, "method": {"name": "r²SCAN", "program": "dft", "known_error": "In our tests its isomer shifts missed 27 measured ones by 0.12 mm/s on average, and its splittings were typically a quarter off, and too large for tin(II)."}, "notes": ["The parameters are for atoms at rest. Velocities are for the γ ray of 23.87 keV. The splitting has the sign of eQVzz, for the excited level's tabulated quadrupole moment Q of −132 mb (Stone, IAEA, INDC(NDS)-0833, 2021).", "The isomer shift is against CaSnO₃ or SnO₂, from the density at the nucleus by a straight line that is fitted to the measured shifts of 27 sites. How well it ranks similar crystals hasn't been tested.", "Spin–orbit coupling is left out, which can move the gradients at and beside Pt and Sn. In our tests it moved some heavy elements' by next to nothing, and Bi's in Bi₂Se₃ by over half."], "values": {"sites": {"Sn": {"isomer_shift_mm_per_s": 1.45, "quadrupole_splitting_mm_per_s": 0.6, "Vzz_1e21_V_per_m2": -7.23, "asymmetry": 0.14, "Vzz_axis": "at 37° to its shortest bond (to Pt)"}}}, "structure": {"cell": {"a": 8.693, "b": 3.992, "c": 7.993, "beta": 117.49}, "sites": [["Pd", "4i", 0.2433, 0, 0.8663], ["Pt", "2a", 0, 0, 0], ["Pt", "4i", 0.2529, 0, 0.3788], ["Sn", "4i", 0.5013, 0, 0.2613]], "relaxed_in": "r²SCAN", "starting_structure": "a calculated one from the Alexandria database"}, "ground_state": {"method": "r²SCAN", "program": "dft", "energy_above_hull_meV_per_atom": 71, "magnetic_order": "none"}, "notes_on_the_results": {"notes": ["By Löwdin's projections, Sn's valence shell holds 1.39 s and 2.64 p electrons, of which the p orbital along the axis of Vzz holds 0.95 electrons, and the two across it 0.84 each on average. These counts move charge from anions to cations, so they compare only between sites with like neighbours, and to about 0.03 electron. In our tests an imbalance of under 0.2 electron followed the gradient poorly. In a few test crystals an s electron was worth about +3.6 mm/s of shift, and a p electron −0.4."]}, "run_times": {"this_property": ["r²SCAN single point with electric field gradients, 2 runs (7 atoms): 30 s (1,728 k-points) and 36 s (3,630 k-points) on 16 vCPUs.", "r²SCAN single point (7 atoms, 810 k-points): 15 s on 16 vCPUs (AMD EPYC).", "Together these used 22 vCPU-minutes."]}}